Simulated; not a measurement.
{"formula": "BaNdCuO2(BO3)", "space_group": "P4bm", "property": "magnetic ground state among collinear orders", "method": {"name": "r²SCAN+U (U = 3 eV on Cu)", "program": "our DFT code", "known_error": "It can choose the wrong order, or give one to a crystal that really has none, and on three antiferromagnets of divalent Cu in our tests, r²SCAN with a U made the strongest coupling 1.3 to 1.9 times the measured one. Its competing phases and elements may have used one too. Put on one zero, their energies agreed within 0.13 meV per atom in nine of ten, but about one magnetic run in fifty ended in another state."}, "notes": ["The moments are spins alone, and a site's is that within a sphere whose radius is about 0.4 of its atom's shortest bond.", "Nd is calculated as trivalent, with its 4f electrons held in the core, so their moment and levels are left out. Its PAW file is pslibrary's, regenerated with an added f projector that was set by agreement with VASP.", "In our tests on ten oxides and oxychlorides of divalent Cu, the gap in r²SCAN with a U missed measured ones by 0.4 eV on average, and was from 1.0 too narrow to 0.4 too wide."], "caution": "Some of these results are doubtful; see the notes after them.", "values": {"magnetic_order_without_4f_moments": "antiferromagnetic", "kind_of_order_is_decided_in_this_method": true, "net_moment_without_4f_moments_μB_per_formula_unit": 0.0, "site_moments_without_4f_moments_μB": {"Cu": [0.6, -0.6]}, "list_of_orders": [{"order": "spins opposed in all of the Cu–Cu pairs at 3.92 Å, none at 5.54 Å and all at 7.47 Å", "energy_meV_per_magnetic_atom": -167}, {"order": "the ground state's order (spins opposed in all of the Cu–Cu pairs at 3.92 Å, none at 5.54 Å and none at 7.47 Å)", "energy_meV_per_magnetic_atom": -166}, {"order": "spins opposed in half of the Cu–Cu pairs at 3.92 Å, half at 5.54 Å and none at 7.47 Å", "energy_meV_per_magnetic_atom": -103}, {"order": "spins opposed in half of the Cu–Cu pairs at 3.92 Å, half at 5.54 Å and all at 7.47 Å", "energy_meV_per_magnetic_atom": -102}, {"order": "parallel spins", "energy_meV_per_magnetic_atom": 0}]}, "structure": {"cell": {"a": 5.532, "c": 7.476}, "sites": [["Ba", "2a", 0, 0, 0], ["Nd", "2a", 0, 0, 0.4934], ["Cu", "2b", 0.5, 0, 0.2686], ["B", "2b", 0.5, 0, 0.7601], ["O", "2b", 0.5, 0, 0.9454], ["O", "4c", 0.1549, 0.6549, 0.6718], ["O", "4c", 0.2526, 0.7526, 0.2877]], "relaxed_in": "r²SCAN+U (U = 3 eV on Cu)", "starting_structure": "a calculated one from the Materials Project"}, "ground_state": {"method": "r²SCAN+U", "program": "our DFT code", "energy_above_hull_meV_per_atom": 0}, "notes_on_the_results": {"notes": ["By their coarse meshes of k-points, the list's energies can be several meV off.", "Spins are opposed in all of the Cu–Cu pairs at 3.91 Å and in none at 5.53 Å. The spins form alternating (100) layers, 2.8 Å apart. The pairs that O bridges at over 140° are Cu–O–Cu at 3.91 Å (172°), all opposed.", "This is the lowest state found from nine collinear starts. The list's distances and energies, per Cu, are from rougher runs with fewer k-points, on the structure relaxed from parallel spins. With the two compared states relaxed and with the full k-points, this state lies 171 meV per Cu below parallel spins. The order that is lowest in the list has no final run to set against this one, so the pattern of the opposed spins is in doubt. The list leaves out further states, from −85 up. In the list, the state at 0 is a metal.", "The electrons with a U may settle in several states, and this is the lowest that a search found in this cell."]}}